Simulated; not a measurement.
{"series": "H at the asymmetric 52.2° boundary (3 -4 0)/(2 -11 10) (Σ75) of Cu (fcc)", "what_changes": "the coverage", "about": "These values are gathered from the members' own records, and the series may have further members that aren't given here. A pair of members is compared in the methods that have both. The methods disagree on it if two put it in opposite orders, each by more than any stated margin, and it's otherwise too close to tell if one is within that margin. Signs are counted likewise. A percentage is null where the mean size is within the margin. Agreement between methods doesn't show that they're right.", "quantities": [{"quantity": "the added specific resistance at 300 K, in fΩ m²", "methods_and_checks": ["Plane-wave DFT, of one flat boundary in a small repeat, which r²SCAN relaxed from learned potentials' proposals. Clean, it has about 0.2 fΩ m² in r²SCAN. A resistance is from the Landauer transmission, and leaves out the perfect crystals' ballistic one. We found no usable measurement of what a known amount of an impurity adds to a boundary's resistance. On elemental metals' clean boundaries this method missed its lab check, as in earlier studies, since real polycrystals resisted up to several times as much. These energies haven't been compared with measurements."], "members": [{"member": "2.09 per nm²", "note": "The host has changed its form, which the added resistance includes. With the guests taken out again, r²SCAN relaxes it to 0.11 eV a repeat above the clean form, where it has 0.182 fΩ m² against the clean form's 0.196. Atoms in the middle between the two boundaries lie up to 0.2 Å from the crystal's sites, so the junction is strained where it meets the perfect crystals, and a longer cell may give other values. In r²SCAN, PBEsol and LAK: a crystal's potential in the slab strays from its bulk's by over 0.15 eV somewhere, so the slab may be too short.", "r²SCAN": 0.026, "PBEsol": 0.021, "LAK": 0.03}, {"member": "4.17 per nm²", "note": "The host has changed its form, which the added resistance includes. With the guests taken out again, r²SCAN relaxes it to 0.14 eV a repeat above the clean form, where it has 0.19 fΩ m² against the clean form's 0.196. Atoms in the middle between the two boundaries lie up to 0.2 Å from the crystal's sites, so the junction is strained where it meets the perfect crystals, and a longer cell may give other values. In r²SCAN, PBEsol and LAK: a crystal's potential in the slab strays from its bulk's by over 0.15 eV somewhere, so the slab may be too short.", "r²SCAN": 0.068, "PBEsol": 0.059, "LAK": 0.073}, {"member": "8.34 per nm²", "note": "Fewer than two of the independent searches ended on a form that r²SCAN puts within 0.03 J/m² of this one, so a lower one may well exist. ", "r²SCAN": 0.206, "PBEsol": 0.183, "LAK": 0.222}], "agreement": {"margin": 0.003, "all methods": {"on_each_member's_sign": {"agree": 3, "disagree": 0}, "on_each_pair's_order": {"agree": 3, "disagree": 0}}, "PBEsol against r²SCAN": {"on_each_member's_sign": {"agree": 3, "disagree": 0}, "on_each_pair's_order": {"agree": 3, "disagree": 0}, "mean_difference": -0.0123, "mean_absolute_difference_as_percent_of_the_mean_size": 12.3, "mean_absolute_difference_in_changes_between_members_as_percent_of_their_mean_size": 10.0}, "LAK against r²SCAN": {"on_each_member's_sign": {"agree": 3, "disagree": 0}, "on_each_pair's_order": {"agree": 3, "disagree": 0}, "mean_difference": 0.00833, "mean_absolute_difference_as_percent_of_the_mean_size": 8.3, "mean_absolute_difference_in_changes_between_members_as_percent_of_their_mean_size": 6.7}}}, {"quantity": "the segregation energy from the bulk, in eV for each guest, which favours the boundary if negative", "methods_and_checks": ["Plane-wave DFT, of one flat boundary in a small repeat, which r²SCAN relaxed from learned potentials' proposals. Clean, it has about 0.2 fΩ m² in r²SCAN. A resistance is from the Landauer transmission, and leaves out the perfect crystals' ballistic one. We found no usable measurement of what a known amount of an impurity adds to a boundary's resistance. On elemental metals' clean boundaries this method missed its lab check, as in earlier studies, since real polycrystals resisted up to several times as much. These energies haven't been compared with measurements."], "members": [{"member": "2.09 per nm²", "note": "The host has changed its form, which the added resistance includes. With the guests taken out again, r²SCAN relaxes it to 0.11 eV a repeat above the clean form, where it has 0.182 fΩ m² against the clean form's 0.196. Atoms in the middle between the two boundaries lie up to 0.2 Å from the crystal's sites, so the junction is strained where it meets the perfect crystals, and a longer cell may give other values. In r²SCAN, PBEsol and LAK: a crystal's potential in the slab strays from its bulk's by over 0.15 eV somewhere, so the slab may be too short.", "r²SCAN": -0.37, "PBEsol": -0.31, "RPBE": -0.3}, {"member": "4.17 per nm²", "note": "The host has changed its form, which the added resistance includes. With the guests taken out again, r²SCAN relaxes it to 0.14 eV a repeat above the clean form, where it has 0.19 fΩ m² against the clean form's 0.196. Atoms in the middle between the two boundaries lie up to 0.2 Å from the crystal's sites, so the junction is strained where it meets the perfect crystals, and a longer cell may give other values. In r²SCAN, PBEsol and LAK: a crystal's potential in the slab strays from its bulk's by over 0.15 eV somewhere, so the slab may be too short.", "r²SCAN": -0.3, "PBEsol": -0.25, "RPBE": -0.24}, {"member": "8.34 per nm²", "note": "Fewer than two of the independent searches ended on a form that r²SCAN puts within 0.03 J/m² of this one, so a lower one may well exist. ", "r²SCAN": -0.28, "PBEsol": -0.21, "RPBE": -0.23}], "agreement": {"margin": 0.1, "all methods": {"on_each_member's_sign": {"agree": 3, "disagree": 0}, "on_each_pair's_order": {"agree": 0, "disagree": 0, "too_close_to_tell": 3}}, "PBEsol against r²SCAN": {"on_each_member's_sign": {"agree": 3, "disagree": 0}, "on_each_pair's_order": {"agree": 0, "disagree": 0, "too_close_to_tell": 3}, "mean_difference": 0.06, "mean_absolute_difference_as_percent_of_the_mean_size": 18.9, "mean_absolute_difference_in_changes_between_members_as_percent_of_their_mean_size": null}, "RPBE against r²SCAN": {"on_each_member's_sign": {"agree": 3, "disagree": 0}, "on_each_pair's_order": {"agree": 0, "disagree": 0, "too_close_to_tell": 3}, "mean_difference": 0.06, "mean_absolute_difference_as_percent_of_the_mean_size": 18.9, "mean_absolute_difference_in_changes_between_members_as_percent_of_their_mean_size": null}}}]}